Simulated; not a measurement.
{"formula": "PtSb2", "space_group": "Pa-3", "property": "relaxed structure and ground state", "method": {"name": "rev-vdW-DF2", "program": "VASP 6.6.1", "in_general": "The crystal is relaxed with density functional theory in VASP, a plane-wave PAW code, using rev-vdW-DF2, a nonlocal van der Waals functional, with spin. DFT starts from a learned potential's guess (PET-MAD or PET-OMat) where that lies near the starting structure, and from the starting structure too where the guess goes far. A few collinear magnetic orders are tried wherever a moment survives, and the relaxation keeps the starting symmetry unless such an order lowers it. All this is at 0 K, for perfectly ordered crystals, without zero-point energy, spin–orbit coupling or a Hubbard U. VASP gives the energies, forces and stresses, and our own optimiser moves the atoms and the cell, with the stress corrected for the finite cutoff."}, "values": {"volume_Å3_per_atom": 23.17, "density_g_per_cm3": 10.48, "formation_energy_eV_per_atom": -0.447, "band_gap_eV": 0.0, "magnetic_order": "none"}, "structure": {"cell": {"a": 6.527}, "sites": [["Pt", "4a", 0, 0, 0], ["Sb", "8c", 0.3746, 0.3746, 0.3746]], "relaxed_in": "rev-vdW-DF2", "starting_structure": "a measured one from the Crystallography Open Database", "before_relaxation": {"space_group": "Pa-3", "cell": {"a": 6.442}, "sites": [["Pt", "4a", 0, 0, 0], ["Sb", "8c", 0.3753, 0.3753, 0.3753]]}}, "measured": ["Measured at an unlisted temperature: a = 6.442 Å (Zeitschrift für anorganische und allgemeine Chemie, 1994; COD 9012348). The relaxed volume is 4.0% larger. In the measured cell, the relaxed fractional coordinates put every atom within 0.01 Å of its measured place."], "notes_on_the_results": {"notes": ["Relaxed PtSb₂: space group Pa-3, 12 atoms in the primitive cell, 23.17 Å³ per atom, 10.48 g/cm³", "Neighbours: Pt has 6 Sb at 2.71 Å [octahedron, angles 85 to 95°]. Sb has 3 Pt at 2.71 Å and 1 Sb at 2.84 Å.", "Formation energy: −0.447 eV per atom, from fcc Pt (space group Fm-3m) and rhombohedral Sb (space group R-3m).", "Magnetism: no moments. No lower state came from starting with parallel spins.", "Band gap (rev-vdW-DF2): none, as the valence and conduction bands overlap, by at least 0.29 eV. The density of states at the Fermi level, averaged over about 0.1 eV, is 0.13 per eV per atom."]}, "run_times": {"this_calculation": ["VASP, rev-vdW-DF2 single point, 4 runs (12 atoms): from 52 s (3×3×3 k-mesh, spin-polarised, light settings) to 2.1 min (250 k-points) on 16 vCPUs, summing to 5.8 min.", "The learned potential PET-OMat, finite-difference Hessian to precondition DFT's relaxation (12 atoms): 10 s on 4 vCPUs (Intel Xeon).", "VASP, rev-vdW-DF2 relaxation (12 atoms, 5×5×5 k-mesh, 3 steps): 3.8 min on 16 vCPUs (AMD EPYC).", "VASP, rev-vdW-DF2 single point with band energies (12 atoms, 250 k-points, bands at 136 k-points): 7.1 min on 16 vCPUs (AMD EPYC).", "Together these used 4.5 vCPU-hours."]}}